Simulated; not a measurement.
{"formula": "BaAl2TeO6", "space_group": "C2/c", "property": "electric field gradients and quadrupole couplings", "method": {"name": "r²SCAN", "program": "dft", "known_error": "In our tests on 74 crystals, 83 quadrupole couplings of various elements lay typically 10% from the measured ones, and within 25% four times in five, though small ones can be far off."}, "notes": ["The gradients are for atoms at rest. Vzz is the tensor's principal value of largest size. A coupling is the size of eQVzz/h, for the isotope's tabulated quadrupole moment Q (Stone, IAEA, INDC(NDS)-0833, 2021). A site's number counts its element's sites in the structure's order.", "Spin–orbit coupling is left out, which can move the gradients at and beside Te. In our tests it moved some heavy elements' by next to nothing, and Bi's in Bi₂Se₃ by over half.", "The remaining notes are on the crystal's structure and ground state.", "The gap in r²SCAN is typically 20 to 30% too narrow, by our tests."], "structure": {"cell": {"a": 10.567, "b": 10.021, "c": 5.891, "beta": 106.76}, "sites": [["Ba", "4e", 0, 0.1487, 0.25], ["Al", "8f", 0.2286, 0.0913, 0.809], ["Te", "4e", 0, 0.6423, 0.25], ["O", "8f", 0.1098, 0.3489, 0.1002], ["O", "8f", 0.1168, 0.2276, 0.6886], ["O", "8f", 0.1898, 0.0115, 0.0504]], "relaxed_in": "r²SCAN", "starting_structure": "a calculated one from the Alexandria database"}, "values": {"sites": {"Ba": {"Vzz_1e21_V_per_m2": -7.88, "asymmetry": 0.49, "isotope": "137Ba", "quadrupole_coupling_size_MHz": 45.0, "highest_NQR_line_MHz": 23.4}, "Al": {"Vzz_1e21_V_per_m2": 1.92, "asymmetry": 0.59, "Vzz_axis": "at 80° to its shortest bond (to O)", "isotope": "27Al", "quadrupole_coupling_size_MHz": 6.79, "highest_NQR_line_MHz": 1.92}, "Te": {"Vzz_1e21_V_per_m2": -43.3, "asymmetry": 0.41}, "O1": {"Vzz_1e21_V_per_m2": 6.49, "asymmetry": 0.37, "isotope": "17O", "quadrupole_coupling_size_MHz": 4.02, "highest_NQR_line_MHz": 1.17}, "O2": {"Vzz_1e21_V_per_m2": 11.6, "asymmetry": 0.2, "isotope": "17O", "quadrupole_coupling_size_MHz": 7.21, "highest_NQR_line_MHz": 2.14}, "O3": {"Vzz_1e21_V_per_m2": 4.94, "asymmetry": 0.35, "isotope": "17O", "quadrupole_coupling_size_MHz": 3.06, "highest_NQR_line_MHz": 0.896}}}, "ground_state": {"method": "r²SCAN", "program": "dft", "energy_above_hull_meV_per_atom": 96, "magnetic_order": "none"}, "notes_on_the_results": {"notes": ["By Löwdin's projections, Al's p orbital along the axis of Vzz holds 0.41 electrons, and the two across it 0.42 each on average. These counts move charge from anions to cations, so they compare only between sites with like neighbours, and to about 0.03 electron. In our tests an imbalance of under 0.2 electron followed the gradient poorly."]}, "run_times": {"this_property": ["r²SCAN single point with electric field gradients (20 atoms, 144 k-points): 10 s on 16 vCPUs (AMD EPYC).", "r²SCAN single point (20 atoms, 144 k-points): 16 s on 16 vCPUs (AMD EPYC).", "Together these used 6.9 vCPU-minutes."]}}